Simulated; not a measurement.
{"formula": "NaAgSnCl4", "space_group": "Imma", "property": "effective masses", "method": {"name": "r²SCAN+rVV10 without spin–orbit coupling or phonons, as the bare bands' conductivity masses, averaged over each edge's carriers at 300 K", "program": "The DFT code and BoltzTraP2 26.3.1", "known_error": "In our tests against HSE06 with spin–orbit coupling, r²SCAN's mean masses were 8% off for the electrons of 12 semiconductors and 13% off for the holes of nine, which were mostly too light."}, "notes": ["A carrier's mass is the harmonic mean over directions.", "The distance to the next band is the least at one k-point, among the states within 0.1 eV of the edge.", "Spin–orbit coupling on its heavy atoms can change the masses markedly.", "Coordinates of k are in the reciprocal axes of the conventional cell.", "The remaining notes are on the crystal's structure and ground state.", "r²SCAN+rVV10 puts Cu's and Ag's filled d levels too high, so such a compound's gap is typically 1 to 2 eV too narrow, and can close."], "caution": "Some of these results are doubtful; see the notes after them.", "structure": {"cell": {"a": 7.913, "b": 8.373, "c": 11.255}, "sites": [["Na", "4c", 0.25, 0.25, 0.25], ["Ag", "4e", 0, 0.25, 0.6527], ["Sn", "4a", 0, 0, 0], ["Cl", "8h", 0, 0.0216, 0.2491], ["Cl", "8i", 0.2461, 0.25, 0.001]], "relaxed_in": "r²SCAN+rVV10", "starting_structure": "a calculated one from the Alexandria database"}, "values": {"electron_mass_mₑ": 0.67, "electron_masses_by_direction_mₑ": {"along b": 0.37, "along a": 0.99, "along c": 1.2}, "electron_density_of_states_mass_mₑ": 1.3, "effective_density_of_conduction_states_at_300_K_per_cm3": 3.7e+19, "conduction_bottom_at": "zone-boundary point k = (0.5, 0, 0.5)", "distance_to_the_next_conduction_band_eV": 0.69, "hole_mass_mₑ": 2.4, "hole_masses_by_direction_mₑ": {"along c": 1.3, "along b": 4.0, "along a": 4.5}, "hole_density_of_states_mass_mₑ": 5.8, "effective_density_of_valence_states_at_300_K_per_cm3": 3.5e+20, "valence_top_at": "near k = (0.1, 0.2, 1)", "distance_to_the_next_valence_band_eV": 0.0}, "ground_state": {"method": "r²SCAN+rVV10", "program": "dft", "energy_above_hull_meV_per_atom": 62, "magnetic_order": "none"}, "notes_on_the_results": {"notes": ["HSE06 puts the valence top at zone-boundary point k = (0, 0, 1), so the holes' masses may differ from these."]}, "run_times": {"this_property": ["r²SCAN+rVV10 single point with band energies, 6 runs (14 atoms, 3×3×3 k-mesh): from 4 s (bands at 30 k-points) to 31 s (bands at 320 k-points) on 16 vCPUs, summing to 2.0 min.", "r²SCAN+rVV10 single point with band energies (14 atoms, 3×3×3 k-mesh, bands at 1 k-point): 11 s on 4 vCPUs (Intel Xeon).", "BoltzTraP2, band interpolation and Boltzmann transport (14 atoms, 4 bands, 675 irreducible k-points): 10 s on 4 vCPUs (AMD EPYC).", "Together these used 33 vCPU-minutes."]}}